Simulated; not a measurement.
{"formula": "NaTmS2", "space_group": "R-3m", "property": "orbital make-up of the electronic states", "method": {"name": "r²SCAN, with Löwdin's projections of the states", "program": "our DFT code", "known_error": "In our tests on 61 crystals, our DFT code and VASP agreed within 0.05 eV on a centre and 1 point on a share nine times in ten, but another choice of orbitals often changes a share by 10 to 60% of itself, and typically moves a centre by 0.1 eV, or by 0.3 for an early metal's d and 0.7 for a metal's p."}, "notes": ["Our DFT code projects the states on free atoms' orbitals, made orthogonal by Löwdin's method, and our own script averages over energy, so counts and shares are approximate.", "A shell's centre is the mean energy of the middle 80% of its filled states, over all its element's atoms, and its marks are the means around their 10% and 90% points. Its count includes its share of the bonds, so a formally empty shell has one too.", "Energies are from the valence-band top, and states are counted down to −17 eV. A shell may have gaps between its marks, so its centre is a mean and needn't be a level. Weight in a distant band can pull a mark far out, and the centre too.", "The shares of the highest filled and the lowest empty state are means over any states that are degenerate with them. Those within 0.3 eV can differ, since a flatter band nearby can outweigh that state.", "The rest of the states lies in shells that aren't named, such as most elements' outer s, or in no orbital, as between the atoms. Most metals' empty p shells aren't projected on, so their neighbours' counts and shares take in part of that weight.", "The d shell of Tm is wide enough to take in part of the neighbours' states, so its weight in the filled states can be too high.", "The remaining notes are on the crystal's structure and ground state.", "Tm is calculated as trivalent, with its 4f electrons held in the core, so their moment and levels are left out. Its PAW file is pslibrary's, regenerated with an added f projector that was set by agreement with VASP.", "Tm's empty 4f level may really lie below the conduction band, and narrow the gap.", "The gap in r²SCAN is usually too narrow, unless a real 4f level lies inside it."], "caution": "The crystal's structure or ground state is in some doubt; see the notes after the results.", "structure": {"cell": {"a": 3.912, "c": 19.817}, "sites": [["Na", "3a", 0, 0, 0], ["Tm", "3b", 0, 0, 0.5], ["S", "6c", 0, 0, 0.2418]], "relaxed_in": "r²SCAN", "starting_structure": "a measured one from the Crystallography Open Database"}, "values": {"filled_shells": {"Tm 5d": {"electrons_per_atom": 1.8, "centre_eV": null, "lower_mark_eV": null, "upper_mark_eV": -1.2}, "S 3p": {"electrons_per_atom": 4.9, "centre_eV": -1.65, "lower_mark_eV": -2.9, "upper_mark_eV": -0.6}}, "shares_within_0.3_eV_of_the_valence_band_top_percent": {"S 3p": 97, "Tm 5d": 2, "the rest": 2}, "shares_within_0.3_eV_of_the_conduction_band_bottom_percent": {"Tm 5d": 78, "S 3p": 9, "the rest": 13}, "shares_of_the_highest_filled_state_percent": {"S 3p": 99, "the rest": 1}, "shares_of_the_lowest_empty_state_percent": {"Tm 5d": 79, "S 3p": 8, "the rest": 13}}, "ground_state": {"method": "r²SCAN", "program": "our DFT code", "energy_above_hull_meV_per_atom": 0, "magnetic_order_without_4f_moments": "none"}, "notes_on_the_results": {"notes": ["Part of Tm 5d lies far down, among the s bands, which pull its lower mark down to −11.3 eV, and can pull its centre too, which comes out at −3.23 eV, so neither is given as a value.", "The remaining notes are on the crystal's structure and ground state.", "Learned potentials relaxed some other structures of this formula and put them higher, and DFT didn't calculate them, so one may still be lower."]}, "run_times": {"this_property": ["Our DFT code, r²SCAN single point with density of states (4 atoms, 8×8×8 k-mesh, 17×17×17 k-mesh for the density of states): 16 s on 4 vCPUs (AMD EPYC)."]}}